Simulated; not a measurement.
{"formula": "NiPt3Ge2", "space_group": "Ibam", "property": "Bader charges", "method": {"name": "r²SCAN, with Bader's analysis of the density", "program": "our DFT code", "known_error": "In our tests on over 100 crystals, our DFT code's and VASP's mean charges of an element differed by 0.01 e in the median, and by about 0.3 e at most, in perchlorates, where our DFT code's match a calculation with all the electrons."}, "notes": ["Sites are numbered by element in the order of the structure's list, and are given only where an element's atoms differ by 0.05 e or more.", "A Bader charge is not an oxidation state: in a salt it's usually smaller, and in an alloy it also counts how the atoms share the space.", "Our own script averages the atoms' charges, and gives any maximum of the density on a bond between two like atoms of a non-metal or metalloid to those atoms.", "Electrons between the atoms, as in an electride, count as an atom's unless the density has a maximum there.", "The values leave out spin–orbit coupling."], "structure": {"cell": {"a": 5.271, "b": 12.541, "c": 5.369}, "sites": [["Ni", "4a", 0, 0, 0.25], ["Pt", "4b", 0.5, 0, 0.25], ["Pt", "8j", 0.2391, 0.1823, 0], ["Ge", "8j", 0.2303, 0.8731, 0]], "relaxed_in": "r²SCAN", "starting_structure": "a calculated one from the Alexandria database"}, "values": {"mean_charges_e": {"Ni": 0.07, "Pt": -0.44, "Ge": 0.62}, "charges_of_unlike_sites_e": {"Pt1": -0.54, "Pt2": -0.38}, "mean_basin_volumes_Å3": {"Ni": 10.8, "Pt": 18.1, "Ge": 11.8}}, "ground_state": {"method": "r²SCAN", "program": "our DFT code", "energy_above_hull_meV_per_atom": 64, "magnetic_order": "none"}, "run_times": {"this_property": ["Our DFT code, r²SCAN single point with Bader charges (12 atoms, 480 k-points): 93 s on 4 vCPUs (Intel Xeon)."]}}